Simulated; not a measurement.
{"formula": "ZnSnO3", "space_group": "R-3", "property": "band gap's change with temperature", "method": {"name": "the non-adiabatic theory of Allen, Heine and Cardona, with r²SCAN's electrons and harmonic phonons from displaced atoms in a supercell, and a learned potential's thermal expansion", "program": "VASP 6.6.1, with our DFT code for the Born charges, the electronic permittivity and the expansion's effect on the gap; UPET 0.3.1 for the learned potentials; phonopy 4.13.0 to test the phonons; and our own scripts for the force constants, the longest polar waves, Fröhlich's estimate and the expansion", "known_error": "In our tests on tetrahedral group IV, III–V and II–VI semiconductors, 12 slopes near 300 K were typically 12% off measurement, mostly too gentle, and 15 zero-point shifts 40% off (most against the values in Miglio et al., arXiv:2011.12765), mostly too large in size, but other crystals may err far more: in LiH the method missed nearly all of the gap's measured fall from 0 to 300 K."}, "notes": ["Each shift, and each change of the cell, is from the static crystal, whose atoms are at rest. A band edge's shift is positive upward in energy. The edges' wave vectors are the ground state's, and a real or warm crystal may order its valleys otherwise. Excitons, spin–orbit coupling and the phonons' anharmonicity are left out.", "The thermal expansion is by the quasi-harmonic approximation to first order, in the learned potential PET-OMAD, on a structure that the potential relaxed and DFT didn't. Its strains are put on the cell that is given, and DFT gives their effect on the gap.", "Such potentials' expansions are typically 10 to 20% off measurement, and sometimes far more, and they often err on which axis expands more.", "The phonons were calculated in one supercell, of 120 atoms and with one wave vector for its electrons, and interpolated to a mesh of 16×16×16, with a correction for longer polar waves.", "A broadening of the levels by 20 meV leaves the polar phonons' part of the slope unsure by about 20%, and usually too steep.", "Fröhlich's binding, αħω, is what the field of the polar phonons alone would give a carrier at its band edge, and is only for comparison. Its mass is the square of the mean of √m over directions and over the edge's bands, a polar phonon's energy from the edge.", "A band edge's k is in the reciprocal vectors of the cell that is given.", "The gap at 300 K is the ground state's gap without spin–orbit coupling plus the shift, so it has that gap's error.", "The remaining notes are on the crystal's structure and ground state.", "A real form can lie above another if it is made at high pressure or temperature. DFT can also misrank two forms, as r²SCAN puts rutile above anatase, and hcp Co above bcc.", "The gap of an oxide of Zn, Cd, In or tetravalent Sn in r²SCAN is often half the real one."], "caution": "The crystal's structure or ground state is in some doubt; see the notes after the results.", "values": {"slope_at_300_K_meV_per_K": -0.72, "zero_point_shift_meV": -422, "shift_at_300_K_meV": -539, "change_from_0_to_300_K_meV": -117, "band_gap_at_300_K_in_r²SCAN_eV": 1.66, "by_vibrations_at_a_fixed_lattice": {"slope_at_300_K_meV_per_K": -0.57, "zero_point_shift_meV": -383, "shift_at_300_K_meV": -474}, "by_thermal_expansion": {"slope_at_300_K_meV_per_K": -0.15, "zero_point_shift_meV": -39, "shift_at_300_K_meV": -65}, "valence_edge_at_a_fixed_lattice": {"at": "a point near k = (0.26, −0.12, 0.35)", "slope_at_300_K_meV_per_K": 0.36, "zero_point_shift_meV": 267, "shift_at_300_K_meV": 324}, "conduction_edge_at_a_fixed_lattice": {"at": "Γ", "slope_at_300_K_meV_per_K": -0.21, "zero_point_shift_meV": -116, "shift_at_300_K_meV": -149}, "frohlich_coupling": {"hole": 4.3, "electron": 1.1}, "frohlich_binding_meV": {"hole": 284, "electron": 72}, "frohlich_mass_m_e": {"hole": 3.6, "electron": 0.23}, "mean_electronic_permittivity": 4.3, "mean_static_permittivity": 13.1, "mean_polar_phonon_meV": 65, "mean_phonon_meV": 43, "rms_displacement_along_one_axis_pm": {"O": {"0 K": 5.3, "300 K": 7.6}, "Zn": {"0 K": 4.2, "300 K": 8.0}, "Sn": {"0 K": 3.1, "300 K": 6.2}}, "volume_change_in_a_learned_potential_percent": {"0 K": 0.79, "300 K": 1.38}, "axes_change_at_300_K_in_a_learned_potential_percent": {"a": 0.34, "c": 0.69}}, "measured": ["Measured: optical gap 3.7 eV (at an unstated temperature, by optical absorption)."], "structure": {"cell": {"a": 5.3, "c": 14.058}, "sites": [["Zn", "6c", 0, 0, 0.1351], ["Sn", "6c", 0, 0, 0.3503], ["O", "18f", 0.0074, 0.3061, 0.2519]], "relaxed_in": "r²SCAN", "starting_structure": "a calculated one from the Materials Project"}, "ground_state": {"method": "r²SCAN", "program": "our DFT code", "energy_above_hull_meV_per_atom": 55, "band_gap_eV": 2.2, "band_gap_with_spin_orbit_eV": 2.21, "magnetic_order": "none"}, "notes_on_the_results": {"notes": ["A second learned potential, PET-MAD, gives its own expansion, likewise of a structure that it relaxed, which moves the gap by −37 meV at 0 K and −60 meV at 300 K, with a slope of −0.132 meV/K.", "Halving that mesh moves the shifts at 0 and 300 K by 21 and 17 meV, and the slope by 0.04 meV/K.", "In VASP's runs for the vibrations, the gap between the wave vectors of the ground state's edges is 2.19 eV before any shift.", "The remaining notes are on the crystal's structure and ground state.", "Another structure of this formula, one from the Materials Project in space group R3c, lies 23 meV per atom below the crystal."]}, "run_times": {"this_property": ["Our DFT code, r²SCAN single point, 8 runs (10 atoms): from 6 s (5×5×5 k-mesh) to 8 s (7×7×7 k-mesh) on 4 vCPUs (AMD EPYC), summing to 61 s.", "Our DFT code, r²SCAN DFPT permittivity and Born charges with their ground state (10 atoms, 5×5×5 k-mesh, further k-points of its own for the field's response): 15 s on 16 vCPUs (AMD EPYC).", "The learned potential PET-OMAD, relaxation, and quasi-harmonic phonons in supercells (10-atom unit cell): 1.7 min on 4 vCPUs (AMD EPYC).", "Our DFT code, r²SCAN single point with band energies, 8 runs (10 atoms, 98 k-points): from 6 s (bands at 52 k-points) to 8 s (bands at 1 k-point) on 4 vCPUs (AMD EPYC), summing to 56 s.", "The learned potential PET-MAD, relaxation, and quasi-harmonic phonons in supercells (10-atom unit cell): 99 s on 4 vCPUs (AMD EPYC)."]}}